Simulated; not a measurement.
{"formula": "BaVF7", "space_group": "P2_1/m", "property": "dielectric response", "method": {"name": "r²SCAN perturbation theory, at 0 K", "program": "dft", "known_error": "In our tests against measurements, in r²SCAN, electronic permittivities under 5, in transition metals' compounds, were typically 10% off (4 crystals), and static ones under 20 were 4% off (85, mostly measured at room temperature)."}, "notes": ["The indices and the reflectance, at normal incidence, hold well below the gap and above the vibrations, and the polarisability is by Clausius and Mossotti's relation. A single permittivity is a mean over directions, and the single index and the reflectance follow from the mean electronic permittivity. The principal indices are listed lowest first, and the birefringence is their spread.", "Tensors have x along a and y in the plane of a and b, and a Born tensor is that of the atom at its site's listed position, with a row for each direction of the field. An element's sites are numbered in the structure's order.", "The listed frequencies are harmonic, at Γ and transverse, with each degenerate set given once. Stability away from Γ wasn't calculated.", "The remaining notes are on the crystal's structure and ground state.", "The gap of a halide in r²SCAN is typically 25 to 35% too narrow, by our tests."], "values": {"static_permittivity": 11.3, "electronic_permittivity": 2.77, "ionic_permittivity": 8.48, "refractive_index": 1.67, "principal_refractive_indices": [1.642, 1.653, 1.701], "birefringence": 0.059, "reflectance_below_the_gap": 0.062, "electronic_polarisability_Å3_per_formula_unit": 10.9, "static_permittivity_tensor": [[10.7, 0, -0.94], [0, 13.1, 0], [-0.94, 0, 9.89]], "electronic_permittivity_tensor": [[2.76, 0, 0.06], [0, 2.7, 0], [0.06, 0, 2.87]], "born_charges_e": [{"site": "Ba", "mean": 3.02, "tensor": [[2.88, 0, 0], [0, 2.96, 0], [0.2, 0, 3.23]]}, {"site": "V", "mean": 4.41, "tensor": [[4.43, 0, 0.25], [0, 4.28, 0], [0.08, 0, 4.53]]}, {"site": "F1", "mean": -0.98, "tensor": [[-1.3, 0, 0.74], [0, -0.43, 0], [0.76, 0, -1.22]]}, {"site": "F2", "mean": -1.09, "tensor": [[-1.0, 0, 0.5], [0, -0.54, 0], [0.49, 0, -1.74]]}, {"site": "F3", "mean": -1.08, "tensor": [[-0.82, 0, -0.62], [0, -0.51, 0], [-0.63, 0, -1.9]]}, {"site": "F4", "mean": -1.16, "tensor": [[-1.12, -0.6, -0.45], [-0.58, -1.35, -0.31], [-0.4, -0.25, -1.01]]}, {"site": "F5", "mean": -0.98, "tensor": [[-0.97, -0.77, 0.02], [-0.74, -1.53, 0.04], [-0.05, -0.09, -0.44]]}], "infrared_active_frequencies_cm-1": [60, 65, 75, 101, 107, 136, 147, 155, 293, 311, 312, 350, 356, 375, 376, 393, 405, 417, 430, 460, 508, 615, 631, 638], "permittivity_that_each_adds": [2.59, 1.6, 0.1, 1.37, 0.0, 0.3, 0.34, 0.8, 0.0, 0.11, 0.05, 0.01, 0.09, 0.03, 0.01, 0.07, 0.06, 0.01, 0.01, 0.06, 0.4, 0.13, 0.23, 0.11], "other_optical_frequencies_cm-1": [32, 53, 67, 71, 79, 88, 92, 111, 114, 136, 157, 280, 297, 313, 315, 372, 378, 379, 397, 408, 424, 435, 459, 535, 607, 631, 659], "highest_polar_longitudinal_frequency_cm-1": 716}, "structure": {"cell": {"a": 4.858, "b": 7.386, "c": 6.846, "beta": 94.19}, "sites": [["Ba", "2e", 0.0366, 0.25, 0.3138], ["V", "2e", 0.4503, 0.25, 0.7842], ["F", "2e", 0.1606, 0.25, 0.9338], ["F", "2e", 0.5684, 0.25, 0.5229], ["F", "2e", 0.6094, 0.25, 0.0417], ["F", "4f", 0.1988, 0.082, 0.6503], ["F", "4f", 0.342, 0.5512, 0.2097]], "relaxed_in": "r²SCAN", "starting_structure": "a guess, made by putting other elements into a known structure and scaling its cell"}, "ground_state": {"method": "r²SCAN", "program": "dft", "energy_above_hull_meV_per_atom": 46, "magnetic_order": "none"}, "notes_on_the_results": {"notes": ["Of the 8.48 that the ions add to the mean permittivity, 2.59 comes from the vibration at 60 cm⁻¹ (kinetic energy 72% F and 26% Ba), 1.60 from that at 65 cm⁻¹ (71% F and 26% Ba) and 1.37 from that at 101 cm⁻¹ (63% F and 34% Ba). The polar vibrations' mean frequency, weighted by what each adds and taken over inverse squares, is 81 cm⁻¹.", "The lowest optical vibration's kinetic energy is 90% F, and the highest one's 56% F and 43% V.", "The structure's symmetry forbids piezoelectricity."]}, "run_times": {"this_property": ["r²SCAN DFPT Γ-point phonons, permittivity and Born charges with their ground state (18 atoms, 60 k-points, further k-points of its own for the field's response): 69 s on 16 vCPUs (Intel Xeon)."]}}